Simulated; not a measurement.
{"formula": "Cu4ZrTe4", "space_group": "I-42m", "property": "piezoelectric response", "method": {"name": "r²SCAN+rVV10, from the Berry phases and stresses of strained cells, the Born charges and the vibrations at Γ, at 0 K, with the response to a field in r²SCAN", "program": "dft", "known_error": "In our tests of r²SCAN on three crystals like wurtzite, d₃₃ was 2 to 20% from the measured one, and a soft crystal's coefficients, or those whose electrons' and atoms' parts largely cancel, can be much further off."}, "notes": ["The coefficients are the independent ones of one domain, in Voigt's notation, with x along a and y in the plane of a and b. e is for a held strain, and d for a free crystal. Both change sign in the inverted crystal.", "The values leave out spin–orbit coupling.", "The remaining notes are on the crystal's structure and ground state.", "r²SCAN+rVV10 puts Cu's and Ag's filled d levels too high, so such a compound's gap is typically 0.6 to 1.1 eV too narrow, and can close."], "caution": "Some of these results are doubtful; see the notes after them.", "structure": {"cell": {"a": 5.987, "c": 12.25}, "sites": [["Cu", "4c", 0, 0.5, 0], ["Cu", "4e", 0, 0, 0.2343], ["Zr", "2a", 0, 0, 0], ["Te", "8i", 0.2355, 0.2355, 0.3716]], "relaxed_in": "r²SCAN+rVV10", "starting_structure": "a calculated one from the Alexandria database"}, "values": {"largest_longitudinal_e_C_per_m2": 0.0, "largest_longitudinal_d_pC_per_N": 0.1, "largest_shear_d_pC_per_N": 0.5, "size_of_hydrostatic_d_pC_per_N": 0.0, "largest_longitudinal_g_mV_m_per_N": 0.6, "largest_thickness_coupling_k2_percent": 0.0, "largest_shear_thickness_coupling_k2_percent": 0.0, "largest_clamped_film_e31f_C_per_m2": 0.02, "largest_harvesting_figure_GPa": 0.0, "e_C_per_m2": {"e14": 0.01, "e36": -0.02}, "d_pC_per_N": {"d14": 0.4, "d36": -0.5}, "elastic_constants_GPa": {"C11": 87.1, "C12": 42.4, "C13": 46.1, "C33": 97.2, "C44": 32.4, "C66": 39.6}}, "ground_state": {"method": "r²SCAN+rVV10", "program": "dft", "energy_above_hull_meV_per_atom": 58, "magnetic_order": "none"}, "notes_on_the_results": {"notes": ["The longitudinal e is largest in size along (x, y, z) = (0.58, 0.58, 0.58), at 0.00 C/m². Of that, −0.02 comes from the electrons with the atoms held, and +0.02 from the atoms' shifts.", "A plate's most nearly longitudinal thickness vibration has a coupling k² of under 0.1%, however the plate is cut. A shear thickness vibration's k² is under 0.1% in any cut.", "In a film that its substrate holds in the plane, the transverse coefficient e₃₁,f, which is the charge on its faces for a stretch in the plane, is up to 0.02 C/m² in size, with the film's normal along (x, y, z) = (0.23, 0.23, 0.95). The harvesting figure e₃₁,f²/ε is under 0.1 GPa.", "In size, the largest longitudinal d is 0.1 pC/N, along (x, y, z) = (0.58, 0.58, 0.58). The largest voltage coefficient g of a plate with electrodes on its faces, which is d over the free crystal's permittivity, both along its normal, is 0.6 mV m/N, along (x, y, z) = (0.58, 0.58, 0.57). The largest shear coefficient of any cut is 0.5 pC/N in size, with the field along c, and the shear in the plane normal to the field. The crystal isn't polar, so an equal pressure on all sides gives no polarisation.", "No total e here reaches 0.1 C/m², and two programs' values can differ by 0.02 C/m², so e and the figures that follow from it are rough."]}, "run_times": {"this_property": ["r²SCAN+rVV10 finite-difference Γ-point phonons with their ground state (9 atoms, 75 k-points): 50 s on 16 vCPUs (AMD EPYC).", "r²SCAN DFPT permittivity and Born charges with their ground state (9 atoms, 75 k-points, further k-points of its own for the field's response): 49 s on 4 vCPUs (Intel Xeon 6975P-C).", "r²SCAN+rVV10 single point with Berry-phase polarisation, 3 runs (9 atoms, 6×6×6 k-mesh): 22 to 31 s each on 4 vCPUs (AMD EPYC), summing to 81 s.", "r²SCAN+rVV10 single point with Berry-phase polarisation, 2 runs (9 atoms, 6×6×6 k-mesh): 14 to 16 s each on 16 vCPUs (AMD EPYC).", "Together these used 30 vCPU-minutes."]}}